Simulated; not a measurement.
{"formula": "Co12Pt17", "space_group": "I-43m", "property": "magnetic ground state among collinear orders", "method": {"name": "r²SCAN", "program": "dft", "known_error": "On metals of V to Ni other than oxides and halides in our tests, it told rightly whether a magnet has a net moment or is an antiferromagnet in 82 of 96, made strong magnets' net moments 14% too large on average, and gave moments to 13 of 22 that have no magnetic order. Its competing phases and elements may have used any of our builds. Put on one zero, their energies agreed within 0.13 meV per atom in nine of ten, but about one magnetic run in fifty ended in another state."}, "notes": ["The moments are spins alone, and a site's is that within a sphere whose radius is about 0.4 of its atom's shortest bond.", "A label such as Pt1 counts that element's sites, in the structure's order.", "The values with spin–orbit coupling rest on a further run, with no atom moved and the spins started along c. All the others leave it out.", "Moments that are too large can reverse the polarisation's sign, as they do in iron.", "r²SCAN puts the magnetic metals Cr, Fe and Co too low in energy beside many of their compounds, so one that has been made can seem unstable, most of all where that element is among its competing phases.", "In our tests r²SCAN made most magnetic metals' net moments too large, a few by over half. A weak moment can be several times too large, and even a large one may not be real."], "caution": "Some of these results are doubtful; see the notes after them.", "values": {"magnetic_order": "ferromagnetic", "kind_of_order_is_decided_in_this_method": true, "net_moment_μB_per_formula_unit": 31.9, "magnetisation_T": 0.93, "site_moments_μB": {"Co": 2.23, "Pt1": 0.4, "Pt2": 0.34, "Pt3": 0.39}, "spin_polarisation_at_fermi_level_percent": -55, "with_spin_orbit": {"sizes_of_spin_moments_μB": {"Co": 2.2, "Pt": 0.35}, "net_spin_moment_μB_per_formula_unit": 31.11}, "without_it_on_the_same_k_points": {"sizes_of_spin_moments_μB": {"Co": 2.22, "Pt": 0.38}, "net_spin_moment_μB_per_formula_unit": 31.68}, "list_of_orders": [{"order": "parallel spins", "energy_meV_per_magnetic_atom": 0}, {"order": "spins opposed in none of the Co–Co pairs at 2.34 Å, none at 2.41 Å and half at 4.37 Å", "energy_meV_per_magnetic_atom": 51}, {"order": "spins opposed in none of the Co–Co pairs at 2.34 Å, none at 2.41 Å and all at 4.37 Å", "energy_meV_per_magnetic_atom": 101}, {"order": "spins opposed in 2/3 of the Co–Co pairs at 2.34 Å, none at 2.41 Å and 1/3 at 4.37 Å", "energy_meV_per_magnetic_atom": 159}, {"order": "spins opposed in all of the Co–Co pairs at 2.34 Å, 2/3 at 2.41 Å and 1/3 at 4.37 Å", "energy_meV_per_magnetic_atom": 324}]}, "structure": {"cell": {"a": 9.268}, "sites": [["Co", "24g", 0.0891, 0.0891, 0.2731], ["Pt", "2a", 0, 0, 0], ["Pt", "8c", 0.331, 0.331, 0.331], ["Pt", "24g", 0.1467, 0.1467, 0.5363]], "relaxed_in": "r²SCAN", "starting_structure": "a calculated one from the Alexandria database"}, "ground_state": {"method": "r²SCAN", "program": "dft", "energy_above_hull_meV_per_atom": 67}, "notes_on_the_results": {"notes": ["By their coarse meshes of k-points, the list's energies can be several meV off.", "The polarisation is averaged over about 0.1 eV, and is negative since it favours the minority spin.", "This is the lowest state found from 12 collinear starts. The list's distances and energies, per Co, are from rougher runs with fewer k-points, on the structure relaxed from parallel spins. With the two compared states relaxed and with the full k-points, the best other state lies 50 meV per Co higher. The list leaves out further states, from +172 up."]}}